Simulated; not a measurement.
{"formula": "Sr0.486Ba0.514O2", "space_group": "I4/mmm", "property": "random alloy", "of": {"alloy": "Sr1-xBaxO2", "x": 0.514}, "method": {"name": "r²SCAN on a special quasirandom cell of 105 atoms, at 0 K and without the entropy of mixing; the gap is HSE06's without spin–orbit coupling, self-consistent on one k-point, plus what a dense mesh adds in the end members, and with degenerate band edges averaged", "program": "The DFT code, and icet 4.0 for the arrangement", "known_error": "In our tests on crystals other than halides to which it gave 4 to 6 eV, HSE06 missed 14 measured band gaps by 0.4 eV on average, nearly always too narrow, and 28 edges of absorption by as much, either way; in 15 alloys, mostly of tetrahedral semiconductors, its bowing was 0.2 eV off on average."}, "notes": ["The distances are means over each shared site's 10 nearest atoms.", "The formation energy is relative to fcc Sr (ferromagnetic in r²SCAN, unlike the real metal; the moments lower that metal by about 8 meV per Sr atom), bcc Ba and O₂ molecules.", "Coordinates of k are in the reciprocal axes of the conventional cell."], "caution": "Some of these results are doubtful; see the notes after them.", "values": {"band_gap_eV": 4.43, "band_gap_with_spin_orbit_eV": 4.42, "gap_type": "direct", "valence_top_at": "zone-boundary point k = (0, 0, 1)", "conduction_bottom_at": "zone-boundary point k = (0, 0, 1)", "bowing_at_this_x_eV": -0.76, "end_members_gaps_in_this_structure_eV": {"SrO2": 4.68, "BaO2": 3.82}, "mixing_energy_meV_per_atom": 11.5, "interaction_parameter_eV_per_shared_site": 0.138, "formation_energy_eV_per_atom": -2.076, "density_g_per_cm3": 5.19, "volume_Å3_per_atom": 15.5, "volume_above_vegards_law_percent": 1.6, "mean_nearest_neighbour_distances_Å": {"Sr–O": 2.67, "Ba–O": 2.76}}, "structure": {"cell": {"a": 3.724, "c": 6.704}, "sites": [[{"Sr": 0.486, "Ba": 0.514}, "2a", 0, 0, 0], ["O", "4e", 0, 0, 0.3925]], "relaxed_in": "r²SCAN", "starting_structure": "one between the relaxed SrO2 and BaO2, both begun in the structure of SrO2, which is a measured one from the Crystallography Open Database"}, "ground_state": {"method": "r²SCAN", "program": "dft", "energy_above_hull_meV_per_atom": 16}, "notes_on_the_results": {"notes": ["The gap lies 0.2 eV above the line between the end members', and may be too wide by about as much, since so small a cell lacks the larger clusters that would narrow it. The bowing is in the same doubt.", "Among measured and predicted phases the hull is of BaO2 (I4/mmm) and SrO2 (C2/c), and lies 5 meV per atom below the end members in this structure, from which the mixing energy is taken.", "The structure is the supercell's average, in SrO2's symmetry, and the atoms lie up to 0.42 Å from its sites. A learned potential took the relaxation's first steps, and DFT finished it.", "The SrO₂ on the hull lies 9 meV per atom below a measured form, which is in space group I4/mmm (COD 1010114)."]}, "run_times": {"this_property": ["r²SCAN single point, 2 runs (3 atoms): 4 s (200 k-points, spin-polarised) and 4 s (864 k-points) on 4 vCPUs (Intel Xeon 6975P-C).", "r²SCAN relaxation (3 atoms, 200 k-points, 6 steps): 3 s on 4 vCPUs (AMD EPYC 9R45).", "r²SCAN single point with band energies, 2 runs (3 atoms, 200 k-points): 4 s (bands at 10 k-points) and 5 s (bands at 114 k-points) on 4 vCPUs (AMD EPYC).", "The learned potential PET-MAD, first guess at the structure, which DFT may not use (3 atoms): 11 s on 4 vCPUs (AMD EPYC).", "r²SCAN single point, 4 runs (3 atoms): from 5 s to 7 s (both of those: 280 k-points) on 4 vCPUs (AMD EPYC), summing to 24 s.", "r²SCAN relaxation (3 atoms, 200 k-points, 5 steps): 7 s on 4 vCPUs (AMD EPYC).", "r²SCAN relaxation (105 atoms, 2×2×2 k-mesh, 5 steps): 74 s on 16 vCPUs (AMD EPYC).", "r²SCAN single point with band energies, 4 runs (3 atoms): from 4 s (35 k-points, bands at 3 k-points) to 6 s (200 k-points, bands at 105 k-points) on 4 vCPUs (AMD EPYC), summing to 20 s.", "r²SCAN single point with band energies (105 atoms, 1 k-point, bands at 9 k-points): 47 s on 16 vCPUs (AMD EPYC).", "The learned potential PET-MAD, relaxations of the shaken end members, with the choice of their supercell (105 atoms): 67 s on 4 vCPUs (AMD EPYC).", "HSE06 single point with band energies, 4 runs (3 atoms, bands at 3 k-points): from 5 s (128 k-points) to 6 s (35 k-points) on 16 vCPUs (AMD EPYC), summing to 21 s.", "icet and the learned potential PET-MAD, search for a special quasirandom structure, and its relaxation to start DFT from (105 atoms): 2.7 min on 4 vCPUs (AMD EPYC).", "r²SCAN+SOC single point with band energies, 2 runs (3 atoms, 35 k-points, bands at 3 k-points): 5 to 7 s each on 4 vCPUs (AMD EPYC).", "HSE06 single point with unfolded bands (105 atoms, 1 k-point, bands at 2 k-points): 14 min on 16 vCPUs (AMD EPYC).", "Together these used 4.7 vCPU-hours.", "Its runs, timed or not, include those on its pure end members."]}}